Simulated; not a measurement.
{"formula": "Sc4HfRh5", "space_group": "P4/mmm", "property": "relaxed structure and formation energy", "method": {"name": "r²SCAN", "program": "dft", "known_error": "On alloys and other crystals with few anions or none in our tests, it missed measured formation enthalpies by 0.05 eV per atom and volumes by 1.5% on average. Its competing phases and elements may have used any of our builds. Put on one zero, their energies agreed within 0.13 meV per atom in nine of ten, but about one magnetic run in fifty ended in another state."}, "notes": ["A learned potential took the relaxation's first steps, and DFT finished it. No distortion of lower symmetry was looked for, except any that an order of spins or orbitals brings, so the crystal may be unstable against one.", "The values with spin–orbit coupling rest on a further run, with no atom moved. All the others leave it out.", "The hull is built from a list of measured and predicted phases of these elements, in the same method. Most of those were relaxed by a learned potential and then loosely by DFT, which in a few left the potential's cell as it was.", "In our tests the cohesive energies of 22 transition metals missed by 0.4 eV per atom on average, and a compound carries its elements' errors in proportion.", "The states at the Fermi level are averaged over about 0.1 eV.", "A label such as Sc1 counts that element's sites, in the structure's order.", "The formation energy is relative to hcp Sc (ferromagnetic in r²SCAN, unlike the real metal; the moments lower that metal by about 40 meV per Sc atom), hcp Hf and fcc Rh.", "Our list of phases has no other structure of this formula, so none was compared."], "values": {"formation_energy_eV_per_atom": -1.042, "energy_above_hull_meV_per_atom": 7, "cohesive_energy_eV_per_atom": 6.01, "band_gap_eV": 0.0, "states_at_fermi_level_per_eV_per_atom": 0.5, "unenhanced_sommerfeld_coefficient_mJ_per_K2_per_mol_of_atoms": 1.17, "density_g_per_cm3": 8.65, "volume_Å3_per_atom": 16.75, "magnetic_order": "none", "formation_energy_with_spin_orbit_eV_per_atom": -1.041, "band_gap_with_spin_orbit_eV": 0.0, "states_at_fermi_level_with_spin_orbit_per_eV_per_atom": 0.5, "dimensions_of_bonding": 3, "is_polar": false, "nearest_neighbours_Å": {"Sc–Rh": 2.76, "Hf–Rh": 2.77}, "neighbours": {"Sc1": "8 Rh (4 at 2.76 and 4 at 2.84 Å), 5 Sc (1 at 3.17 and 4 at 3.23 Å) and 1 Hf at 3.26 Å", "Sc2": "8 Rh (4 at 2.78 and 4 at 2.80 Å) and 6 Sc (1 at 3.17, 1 at 3.19 and 4 at 3.23 Å)", "Hf": "8 Rh at 2.77 Å, 4 Hf at 3.23 Å and 2 Sc at 3.26 Å", "Rh1": "8 Sc at 2.78 Å and 6 Rh (2 at 3.21 and 4 at 3.23 Å)", "Rh2": "4 Hf at 2.77 Å, 4 Sc at 2.84 Å and 6 Rh (1 at 3.13, 4 at 3.23 and 1 at 3.25 Å)", "Rh3": "8 Sc (4 at 2.76 and 4 at 2.80 Å) and 6 Rh (1 at 3.21, 4 at 3.23 and 1 at 3.25 Å)"}, "lowest_mixture_of_other_formulas": [{"formula": "Sc5HfRh6", "space_group": "Cmmm", "share_of_atoms": 0.96, "formation_energy_eV_per_atom": -1.053, "structure_is_from": "Alexandria"}, {"formula": "HfRh", "space_group": "Cmcm", "share_of_atoms": 0.04, "formation_energy_eV_per_atom": -0.946, "structure_is_by_analogy": true}], "energy_above_that_mixture_meV_per_atom": 7}, "structure": {"cell": {"a": 3.231, "c": 16.049}, "sites": [["Sc", "2g", 0, 0, 0.203], ["Sc", "2g", 0, 0, 0.4008], ["Hf", "1a", 0, 0, 0], ["Rh", "1d", 0.5, 0.5, 0.5], ["Rh", "2h", 0.5, 0.5, 0.0975], ["Rh", "2h", 0.5, 0.5, 0.2998]], "relaxed_in": "r²SCAN", "before_relaxation": {"source": "a calculated one from the Alexandria database", "space_group": "P4/mmm", "cell": {"a": 3.214, "c": 16.475}, "sites": [["Sc", "2g", 0, 0, 0.2022], ["Sc", "2g", 0, 0, 0.4006], ["Hf", "1a", 0, 0, 0], ["Rh", "1d", 0.5, 0.5, 0.5], ["Rh", "2h", 0.5, 0.5, 0.0976], ["Rh", "2h", 0.5, 0.5, 0.2999]]}}, "notes_on_the_results": {"notes": ["The relaxed crystal is itself among the listed phases, one from Alexandria.", "No lower state came from starting with parallel spins."]}, "run_times": {"relaxation_and_ground_state": ["The learned potential PET-MAD, first guess at the structure, which DFT may not use (10 atoms): 11 s on 4 vCPUs (Intel Xeon).", "r²SCAN single point, 5 runs (10 atoms): from 12 s (50 k-points, spin-polarised) to 19 s (256 k-points, spin-polarised, light settings) on 4 vCPUs (AMD EPYC), summing to 78 s.", "r²SCAN relaxation (10 atoms, 256 k-points, 5 steps): 11 s on 16 vCPUs (AMD EPYC).", "r²SCAN single point with band energies (10 atoms, 288 k-points, bands at 145 k-points): 10 s on 16 vCPUs (AMD EPYC).", "r²SCAN single point with density of states (10 atoms, 162 k-points, 1,296-point k-mesh for the density of states): 20 s on 4 vCPUs (AMD EPYC).", "r²SCAN+SOC single point with density of states (10 atoms, 162 k-points, 1,296-point k-mesh for the density of states): 34 s on 16 vCPUs (AMD EPYC).", "Together these used 22 vCPU-minutes."]}}